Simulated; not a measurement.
{"molecule": "Ni(PF3)4", "what": "How tetrakis(trifluorophosphine)nickel ionises, takes up an electron and breaks into ions, in the gas", "formula": "F12NiP4", "ligands": {"PF3": "trifluorophosphine"}, "about": "Each species is calculated as one molecule in vacuum, in its lowest form found. Molecules are chosen to fill series, and some have never been made.", "series": ["The ions of M(PF3)4, in the gas", "The ions of Ni(CO)₄₋ₙ(PF3)ₙ, in the gas", "The ions of Ni(PF3)ₙ, in the gas", "Ions by the loss of PF3 from M(PF3)4, in the gas", "Ions by the loss of PF3 from Ni(PF3)ₙ, in the gas"], "method": {"program": "PySCF 2.15.1, with density fitting. Our own code converges most of its orbitals, by direct minimisation, moves the atoms, and does some of its sums in a faster order.", "structures": "Relaxed in ωB97X-D3(BJ) and def2-TZVP (def2-SVP on C and H past 12 atoms), with core potentials beyond Kr, and with diffuse s and p functions for an anion. Differences of its forces gave the harmonic vibrations. Hirshfeld's charges and spins rest on spherical, spin-restricted Hartree–Fock atoms in their ground configurations, with fractional fillings.", "search": "A neutral's shapes, conformers and spins were searched with the learned potential OrbMol-v2, and then with DFT. Each ion was relaxed in its likely spins, first in def2-SVP, from the neutral's structure, from forms that the potential proposed and, with up to 8 atoms, from stretched and bent ones. It's the lowest form that any start reached, even if its bonds changed. Other isomers weren't searched for, and may lie lower.", "energies": "Differences of single points on those structures, with all electrons and scalar relativity (X2C), in x2c-TZVPPall with diffuse s, p and d functions (on H, x2c-TZVPall with a diffuse s). Each electronic state is the lowest found in ωB97X-D3(BJ), and the other methods start from it. Open shells are unrestricted, and so is a singlet where that was found to lower it. The main method is ωB97M-V, whose VV10 term is added after convergence, and B2GP-PLYP is a double hybrid. Each species has the spin that is lowest in ωB97M-V, unless all three other functionals put another lower. PBE0, and r²SCAN more so, tend to spread a hole or an extra electron too widely, which makes such ions too stable. An anion counts only if it holds its electron, in ωB97M-V and at its own structure, since the energy of one that doesn't depends on the basis.", "shared_terms": "Every method's value includes the same spin–orbit shift, from two-component X2C with Boettger's screening, in a split-valence basis, with 30% exact and 70% non-collinear Slater exchange, whose spin part is scaled where a transition metal's spin would otherwise change. In tests that scaling itself lowered a state by up to 0.14 eV (2% of an ionisation energy), and which states had it isn't recorded. The shift can also miss much of a degenerate level's lowering, which matters most in small radicals of heavy metals. Adiabatic values and thresholds are for 0 K, with the same unscaled zero-point energies. Vertical ones have none. An affinity is positive where the anion lies below the neutral.", "neutrals_whose_search_was_refined_in_PBE0-D3(BJ)_in_dft": ["Ni(PF3)4", "Ni(PF3)3", "PF3"]}, "checks_against_measurements": ["On 24 measured vertical ionisation energies of transition metals' compounds (d⁰ and d¹⁰ halides and oxides, metallocenes and two carbonyls), ωB97M-V is off by a mean of 0.22 eV (2.3%), which passes the limit of 5% that was set beforehand, as do its trends. It had no case like this one, so this counts as unchecked.", "On 23 measured adiabatic ionisation energies of transition metals' compounds (small oxides, carbonyls, Cp compounds and three monofluorides), ωB97M-V is off by a mean of 0.22 eV (2.9%), which passes the limit of 5% that was set beforehand, as do its trends. It had no case like this one, so this counts as unchecked.", "On 36 measured adiabatic electron affinities of transition metals' compounds (mostly oxides and carbonyls, with only two halides), ωB97M-V is off by a mean of 0.20 eV (9.8%), which passes the limit of 12% that was set beforehand, as do its trends. It had no case like this one, so this counts as unchecked.", "On 14 measured vertical detachment energies (two thirds of them of metal halides' closed-shell anions), ωB97M-V is off by a mean of 0.13 eV (2.7%), but that is too few to judge. It gave no value for 1 more. Its mean signed error is -2.0%, and its largest is 0.22 eV. Its differences between related molecules are 17% off, and 5 of the 5 that are clearly not zero have the right sign. The other methods' mean errors are PBE0-D3(BJ) 11.1% on 14, r²SCAN-D4 15.0% on 14, B2GP-PLYP-D3(BJ) 5.4% on 14, CCSD(T) 1.2% on 14.", "On 16 measured thresholds of dissociative ionisation (of halomethanes, three hydrides and three carbonyls), ωB97M-V is off by a mean of 0.25 eV (2.1%), which passes the limit of 3% that was set beforehand, as do its trends. It had no case like this one, so this counts as unchecked.", "Vertical affinities and the other thresholds have no check of their own."], "check_of_the_search": "120 of these molecules, of up to 25 atoms, were drawn at random and calculated again from other starts, with twice the search. Of 63 main-group ones, 59 kept their ionisation energies and adiabatic affinity within 0.05 eV (about 0.5% of an ionisation energy), and in 1 a value changed by over 0.2 eV or only one search found the ion. Of 57 with a transition metal, 54 kept their ionisation energies and adiabatic affinity within 0.05 eV (about 0.5% of an ionisation energy), and in none a value changed by over 0.2 eV or only one search found the ion.", "check_in_a_second_code": "Psi4 1.11 repeated ωB97M-V's single points for 56 small molecules drawn at random, from its own first guess and with no search for the electronic state. Of 99 adiabatic ionisation energies and affinities, 88 agree within 0.02 eV (about 0.2% of an ionisation energy, or 1% of an affinity), and 9 differ by over 0.1 eV. In 8 of those Psi4's total energies are the higher, as they would be if it stopped in a higher state. The median difference is 0.3 meV. ", "doubts": ["Some of these results are doubtful; see the notes after them."], "ionisation": {"vertical_ionisation_energy": {"eV": {"ωB97M-V": 9.34, "PBE0-D3(BJ)": 9.29, "r²SCAN-D4": 9.45, "B2GP-PLYP-D3(BJ)": 11.21}, "agreement": "They agree on its sign, and span 1.92 eV (21% of ωB97M-V's).", "of_which_eV": {"spin–orbit": -0.05}}, "adiabatic_ionisation_energy": {"eV": {"ωB97M-V": 8.3, "PBE0-D3(BJ)": 8.28, "r²SCAN-D4": 8.72, "B2GP-PLYP-D3(BJ)": 10.23}, "agreement": "They agree on its sign, and span 1.95 eV (23% of ωB97M-V's).", "of_which_eV": {"zero-point": -0.01, "spin–orbit": 0.0}}, "the_ion's_relaxation_from_the_neutral's_structure_in_ωB97M-V_eV": -1.08, "the_orbital_that_is_emptied_in_ωB97M-V": {"percent_on": {"Ni 3d": 66, "P 3p": 14, "P 3s": 8, "F 2p": 7, "beyond the free atoms' filled and partly filled shells": 5}, "rms_radius_Å": 1.4, "without_that_electron_it_is_a": "doublet"}}, "attachment": {"adiabatic_electron_affinity": {"eV": {"ωB97M-V": 0.58, "PBE0-D3(BJ)": 0.71, "r²SCAN-D4": 0.82, "B2GP-PLYP-D3(BJ)": 0.55}, "agreement": "They agree on its sign, and span 0.27 eV (47% of ωB97M-V's).", "of_which_eV": {"zero-point": 0.09, "spin–orbit": 0.0}}, "anion's_vertical_detachment_energy": {"eV": {"ωB97M-V": 3.26, "PBE0-D3(BJ)": 3.4, "r²SCAN-D4": 3.3, "B2GP-PLYP-D3(BJ)": 3.44}, "agreement": "They agree on its sign, and span 0.18 eV (6% of ωB97M-V's).", "of_which_eV": {"spin–orbit": 0.0}}, "the_extra_electron's_orbital_in_the_relaxed_anion_in_ωB97M-V": {"percent_on": {"P 3p": 62, "F 2p": 22, "P 3s": 6, "beyond the free atoms' filled and partly filled shells": 6}, "rms_radius_Å": 1.9, "without_that_electron_it_is_a": "singlet"}, "notes": ["At the neutral's structure, Ni(PF3)4⁻ isn't bound in these calculations, so no vertical affinity is given."]}, "breaking": {"a_threshold_is": "The least energy that an electron has to bring, for two parts at rest in their lowest forms. An ion can appear later than that, since no barrier or rate of breaking is calculated, and attachment happens only at the molecule's resonances, which aren't calculated either. A negative threshold means that the step gives out energy. To break a bond into neutrals or an ion pair, an electron usually has to excite the molecule first, which can take several eV more than the energy given. Only the breaks that are listed were calculated, and another, such as one within a ligand or the loss of H2 or HX, may need less.", "breaks": [{"parts": [{"species": "Ni(PF3)3", "name": "tris(trifluorophosphine)nickel", "spins": {"Ni(PF3)3": "singlet", "Ni(PF3)3⁺": "doublet", "Ni(PF3)3⁻": "doublet"}, "in_ωB97M-V_eV": {"adiabatic ionisation energy": 7.77, "adiabatic electron affinity": 1.62}}, {"species": "PF3", "name": "phosphorus trifluoride", "spins": {"PF3": "singlet", "PF3⁺": "doublet", "PF3⁻": "doublet"}, "in_ωB97M-V_eV": {"adiabatic ionisation energy": 11.4, "adiabatic electron affinity": -0.36}}], "thresholds": [{"bond dissociation energy at 0 K": "Ni(PF3)4 → Ni(PF3)3 + PF3", "eV": {"ωB97M-V": 1.45, "PBE0-D3(BJ)": 1.58, "r²SCAN-D4": 1.8, "B2GP-PLYP-D3(BJ)": 2.01}, "agreement": "They agree on its sign, and span 0.56 eV (39% of ωB97M-V's).", "of_which_eV": {"zero-point": -0.07, "spin–orbit": 0.0}}, {"dissociative ionisation": "e⁻ + Ni(PF3)4 → Ni(PF3)3⁺ + PF3 + 2 e⁻", "eV": {"ωB97M-V": 9.22, "PBE0-D3(BJ)": 9.33, "r²SCAN-D4": 10.03, "B2GP-PLYP-D3(BJ)": 11.37}, "agreement": "They agree on its sign, and span 2.15 eV (23% of ωB97M-V's).", "of_which_eV": {"zero-point": -0.06, "spin–orbit": 0.0}, "dissociation_energy_of_Ni(PF3)4⁺_into_these_in_ωB97M-V_eV": 0.92}, {"dissociative ionisation": "e⁻ + Ni(PF3)4 → Ni(PF3)3 + PF3⁺ + 2 e⁻", "eV": {"ωB97M-V": 12.85, "PBE0-D3(BJ)": 12.76, "r²SCAN-D4": 12.83, "B2GP-PLYP-D3(BJ)": 13.26}, "agreement": "They agree on its sign, and span 0.50 eV (4% of ωB97M-V's).", "of_which_eV": {"zero-point": -0.04, "spin–orbit": 0.0}, "dissociation_energy_of_Ni(PF3)4⁺_into_these_in_ωB97M-V_eV": 4.55}, {"dissociative attachment": "e⁻ + Ni(PF3)4 → Ni(PF3)3⁻ + PF3", "eV": {"ωB97M-V": -0.17, "PBE0-D3(BJ)": -0.18, "r²SCAN-D4": -0.14, "B2GP-PLYP-D3(BJ)": 0.17}, "agreement": "They disagree on its sign, and span 0.35 eV (206% of ωB97M-V's).", "of_which_eV": {"zero-point": -0.11, "spin–orbit": 0.0}, "dissociation_energy_of_Ni(PF3)4⁻_into_these_in_ωB97M-V_eV": 0.4}, {"dissociative attachment": "e⁻ + Ni(PF3)4 → Ni(PF3)3 + PF3⁻", "eV": {"ωB97M-V": 1.81, "PBE0-D3(BJ)": 1.78, "r²SCAN-D4": 1.97, "B2GP-PLYP-D3(BJ)": 2.35}, "agreement": "They agree on its sign, and span 0.57 eV (31% of ωB97M-V's).", "of_which_eV": {"zero-point": -0.16, "spin–orbit": 0.0}, "dissociation_energy_of_Ni(PF3)4⁻_into_these_in_ωB97M-V_eV": 2.39}, {"ion pair": "e⁻ + Ni(PF3)4 → Ni(PF3)3⁺ + PF3⁻ + e⁻", "eV": {"ωB97M-V": 9.58, "PBE0-D3(BJ)": 9.54, "r²SCAN-D4": 10.2, "B2GP-PLYP-D3(BJ)": 11.71}, "agreement": "They agree on its sign, and span 2.17 eV (23% of ωB97M-V's).", "of_which_eV": {"zero-point": -0.14, "spin–orbit": 0.0}}]}], "notes": ["In ωB97M-V the lowest dissociative ionisation here is e⁻ + Ni(PF3)4 → Ni(PF3)3⁺ + PF3 + 2 e⁻, at 9.22 eV. It's the lowest in the other methods too.", "In ωB97M-V the lowest dissociative attachment here is e⁻ + Ni(PF3)4 → Ni(PF3)3⁻ + PF3, at -0.17 eV. It's the lowest in the other methods too."]}, "structures": [{"species": "Ni(PF3)4", "spin": "singlet", "in_ωB97X-D3(BJ)": {"parts": [{"part": "Ni", "count": 1, "Hirshfeld_charge_e": -0.26}, {"part": "PF3", "count": 4, "distances_Å": {"Ni–P": 2.088}, "Hirshfeld_charge_e": 0.06}], "angles_degrees": {"P–Ni–P": [109, 110]}, "zero_point_energy_eV": 1.176, "atoms_Å": "Ni 0.000 0.000 0.000; F 2.403 -1.346 -1.554; P 0.966 -1.570 -0.981; F 1.244 -2.903 -0.210; F 0.313 -2.190 -2.259; F 1.418 -0.375 2.801; P 1.150 0.622 1.627; F 2.625 1.086 1.392; F 0.671 1.842 2.479; F -1.162 1.433 -2.572; P -0.250 1.603 -1.313; F -0.867 2.935 -0.773; F 1.000 2.214 -2.029; F -1.968 -1.483 1.986; P -1.871 -0.633 0.676; F -2.753 -1.543 -0.241; F -2.956 0.437 1.029"}}, {"species": "Ni(PF3)4⁺", "spin": "doublet", "⟨S²⟩_in_ωB97M-V": 0.76, "starts_relaxed": {"by the learned potential": 18, "by DFT": 3}, "in_ωB97X-D3(BJ)": {"parts": [{"part": "Ni", "count": 1, "Hirshfeld_charge_e": -0.06, "Hirshfeld_spin": 0.89}, {"part": "PF3", "count": 1, "distances_Å": {"Ni–P": 2.236}, "Hirshfeld_charge_e": 0.27, "Hirshfeld_spin": 0.06}, {"part": "PF3", "count": 3, "distances_Å": {"Ni–P": 2.246}, "Hirshfeld_charge_e": 0.27, "Hirshfeld_spin": 0.02}], "angles_degrees": {"P–Ni–P": [98, 118, 119]}, "zero_point_energy_eV": 1.17, "atoms_Å": "Ni 0.000 0.000 0.000; F 2.573 -1.585 -1.157; P 1.049 -1.719 -0.973; F 0.946 -3.078 -0.255; F 0.599 -2.092 -2.398; F 2.323 -0.831 2.061; P 1.503 0.401 1.620; F 2.631 1.412 1.332; F 0.977 0.921 2.973; F -1.309 1.482 -2.619; P -0.034 1.401 -1.757; F 0.232 2.894 -1.483; F 1.029 1.092 -2.835; F -1.926 -1.843 1.890; P -1.894 -1.071 0.556; F -2.326 -2.179 -0.430; F -3.183 -0.234 0.665"}}, {"species": "Ni(PF3)4⁻", "spin": "doublet", "⟨S²⟩_in_ωB97M-V": 0.75, "starts_relaxed": {"by the learned potential": 18, "by DFT": 3}, "in_ωB97X-D3(BJ)": {"parts": [{"part": "Ni", "count": 1, "Hirshfeld_charge_e": -0.29, "Hirshfeld_spin": 0.05}, {"part": "PF3", "count": 1, "distances_Å": {"Ni–P": 2.248}, "Hirshfeld_charge_e": -0.52, "Hirshfeld_spin": 0.87}, {"part": "PF3", "count": 3, "distances_Å": {"Ni–P": 2.048}, "Hirshfeld_charge_e": -0.07, "Hirshfeld_spin": 0.03}], "angles_degrees": {"P–Ni–P": [103, 106, 113, 114]}, "zero_point_energy_eV": 1.082, "atoms_Å": "Ni 0.000 0.000 0.000; F 2.670 -1.360 -0.746; P 1.051 -1.900 -0.584; F -0.213 -3.048 -0.431; F 1.043 -2.182 -2.175; F -1.609 2.006 -1.904; P -0.713 0.698 -1.789; F 0.297 1.096 -2.934; F -1.648 -0.210 -2.675; F -1.205 -1.634 2.429; P -1.483 -0.555 1.312; F -2.832 -1.184 0.784; F -2.166 0.502 2.282; F 1.035 2.524 1.641; P 1.436 1.226 0.818; F 2.457 0.672 1.886; F 2.501 1.940 -0.101"}}], "notes_on_the_results": {"doubts": ["The double hybrid lies 1.76 eV outside the other functionals' range for the vertical ionisation energy (and over 0.6 eV for the adiabatic ionisation energy and 2 thresholds). Either side may be wrong, as where one determinant describes a species badly."]}, "run_times": ["ωB97X-D3(BJ) relaxations of a neutral species, with its vibrations, and its single points in four functionals and with spin–orbit coupling, and its ions at that structure, its Hartree–Fock orbitals and its dipole in small fields, in PySCF, 2 runs (13 to 17 atoms): 1,889 to 5,979 s each on 16 vCPUs (AMD EPYC).", "search over the ions' shapes, conformers and spins, with the learned potential OrbMol-v2, 3 runs (4 to 17 atoms): 19 to 51 s each on 4 vCPUs (AMD EPYC, Intel Xeon).", "ωB97X-D3(BJ) relaxations of a cation, with its vibrations, and its single points in four functionals and with spin–orbit coupling, in PySCF, 2 runs (13 to 17 atoms): 2,563 to 6,915 s each on 16 vCPUs (AMD EPYC, Intel Xeon).", "ωB97X-D3(BJ) relaxations of an anion, with its vibrations, and its single points in four functionals and with spin–orbit coupling, in PySCF, 2 runs (13 to 17 atoms): 2,511 to 12,629 s each on 16 vCPUs (AMD EPYC).", "ωB97X-D3(BJ) relaxations of a neutral species, with its vibrations, and its single points in four functionals and with spin–orbit coupling, and its ions at that structure, its Hartree–Fock orbitals and its dipole in small fields, in PySCF (4 atoms): 63 s on 4 vCPUs (AMD EPYC).", "ωB97X-D3(BJ) relaxations of a cation, with its vibrations, and its single points in four functionals and with spin–orbit coupling, in PySCF (4 atoms): 135 s on 4 vCPUs (AMD EPYC).", "ωB97X-D3(BJ) relaxations of an anion, with its vibrations, and its single points in four functionals and with spin–orbit coupling, in PySCF (4 atoms): 226 s on 4 vCPUs (AMD EPYC)."]}